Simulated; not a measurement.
{"formula": "CoGaV3Se8", "space_group": "R3m", "property": "lattice thermal conductivity", "of": {"temperature_K": 600}, "method": {"name": "the phonons' Boltzmann equation with three-phonon, four-phonon and isotope scattering but none by spins, and wave-like tunnelling between branches, on forces from r²SCAN", "program": "The DFT code, phono3py 4.13 and FourPhonon 1.3, with our own scripts for the force constants", "known_error": "In our test of r²SCAN near 300 K on 44 crystals that are bonded in three dimensions, it lay typically 13% above single crystals' measured values and 50% above polycrystals', and one in ten was off by a factor of 2. None of those was a metal or a magnet, or held hydrogen."}, "notes": ["The crystal is taken as perfectly ordered, and any mixing of its elements on one kind of site, as in a solid solution, would usually lower the conductivity, and greatly if their masses differ widely.", "The conductivity is a mean over directions, for the perfect lattice as it is at 0 K, whether or not that survives to this temperature.", "The force constants were fitted to the forces in 54 randomly displaced supercells, with Born charges found by perturbation theory with PBEsol+U, on the crystal as relaxed in that, with a U of 3.32 eV on Co and 2.4 eV on V.", "The forces are those of the antiferromagnetic state that was calculated, at 0 K. Heat that the spins carry is left out, and so is their scattering of phonons. That scattering would lower the lattice's part, above all where the spins are disordered. In our test at 300 K, MnF₂, MnO and MnTe, and NiO and Fe₂O₃ with a U, came out at 0.7 to 1.4 times their measured conductivities, but Cr₂O₃ at 3.4 times.", "The strongest bonds set the cubic forces' share, which says little of a loosely held atom.", "The carriers' medians are weighted by the heat that each mode carries, and that of the free path needn't be the product of the other two. These medians follow whichever modes still carry the heat, so more scattering can raise them.", "Branches are counted from the lowest at each wavevector.", "The phonons' mesh has 729 wavevectors, and a listed mode's share of the heat is that of all its equivalent wavevectors together. The modes nearest Γ also stand for the longer waves that the mesh misses, so their shares, and those of the lowest frequencies, depend on the mesh.", "Tunnelling between branches is in the conductivity, and is left out of the shares of the heat and of the medians.", "An element's sites are numbered in the order in which the structure lists them.", "The heat capacity and the diffusivity too are the vibrations' alone.", "Wavevectors q are in the reciprocal axes of the conventional cell.", "The remaining notes are on the crystal's structure and ground state.", "r²SCAN's large moments can open a gap in a chalcogenide or pnictide of Fe, Co or Ni that is really a metal, as FeSe is, though a real gap may also be over twice as wide.", "r²SCAN can choose the wrong magnetic order, or give one to a crystal that really has none."], "structure": {"cell": {"a": 7.258, "c": 17.55}, "sites": [["Co", "3a", 0, 0, 0], ["Ga", "3a", 0, 0, 0.4107], ["V", "9b", 0.1431, 0.8569, 0.8694], ["Se", "3a", 0, 0, 0.2708], ["Se", "3a", 0, 0, 0.7756], ["Se", "9b", 0.1492, 0.8508, 0.1143], ["Se", "9b", 0.1597, 0.8403, 0.6103]], "relaxed_in": "r²SCAN", "starting_structure": "a calculated one, made by putting other elements into a structure from the Materials Project or the Crystallography Open Database and relaxing it with the learned potential PET-OMat"}, "values": {"conductivity_W_per_m_K": 2.7, "conductivity_by_axis_W_per_m_K": {"a": 3.0, "b": 3.0, "c": 2.1}, "isotopically_pure_conductivity_W_per_m_K": 2.7, "conductivity_in_100_nm_grains_W_per_m_K": 1.8, "conductivity_by_axis_within_one_100_nm_grain_W_per_m_K": {"a": 2.0, "b": 2.0, "c": 1.4}, "frequency_below_which_heat_is_carried_in_100_nm_grains_cm-1": {"50%": 51, "90%": 81}, "percent_of_heat_by_the_lowest_three_branches_in_100_nm_grains": 90, "lattice_thermal_diffusivity_mm2_per_s": 1.4, "isochoric_heat_capacity_MJ_per_m3_K": 1.98, "heat_carriers": {"median_free_path_nm": 40, "median_speed_km_per_s": 2.6, "median_lifetime_ps": 14, "percent_of_heat_capacity_that_carries_half_the_heat": 0.61}, "frequency_below_which_heat_is_carried_cm-1": {"50%": 43, "90%": 71}, "percent_of_heat_by_frequency_cm-1": {"0 to 20": 13, "20 to 30": 20, "30 to 40": 15, "40 to 50": 13, "50 to 60": 18, "60 to 70": 11, "70 to 80": 4, "80 to 90": 1, "90 to 100": 1, "over 100": 5}, "percent_of_heat_by_branch": {"1": 27, "2": 39, "3": 27, "4": 1, "5": 0, "6": 1, "7 to 39": 5}, "modes_that_carry_the_most_heat": [{"branch": 3, "at": "q = (1/9, 0, 0)", "equivalent_wavevectors": 6, "frequency_cm-1": 28, "speed_km_per_s": 4.6, "lifetime_ps": 42, "percent_of_heat": 7.5}, {"branch": 2, "at": "q = (1/9, 0, 0)", "equivalent_wavevectors": 6, "frequency_cm-1": 16, "speed_km_per_s": 2.8, "lifetime_ps": 84, "percent_of_heat": 5.4}, {"branch": 1, "at": "q = (1/9, 0, 0)", "equivalent_wavevectors": 6, "frequency_cm-1": 14, "speed_km_per_s": 2.3, "lifetime_ps": 79, "percent_of_heat": 3.6}, {"branch": 1, "at": "q = (0, 1/9, 1/3)", "equivalent_wavevectors": 6, "frequency_cm-1": 24, "speed_km_per_s": 2.7, "lifetime_ps": 44, "percent_of_heat": 2.5}, {"branch": 3, "at": "q = (1/9, 0, 1/3)", "equivalent_wavevectors": 6, "frequency_cm-1": 38, "speed_km_per_s": 4.2, "lifetime_ps": 16, "percent_of_heat": 2.2}, {"branch": 2, "at": "q = (0, 1/9, 1/3)", "equivalent_wavevectors": 6, "frequency_cm-1": 24, "speed_km_per_s": 2.9, "lifetime_ps": 33, "percent_of_heat": 2.1}, {"branch": 3, "at": "q = (1/9, 1/9, 1/3)", "equivalent_wavevectors": 12, "frequency_cm-1": 51, "speed_km_per_s": 4.0, "lifetime_ps": 10, "percent_of_heat": 2.0}, {"branch": 3, "at": "q = (1/9, 1/9, 0)", "equivalent_wavevectors": 6, "frequency_cm-1": 46, "speed_km_per_s": 4.2, "lifetime_ps": 17, "percent_of_heat": 2.0}], "heat_capacity_weighted_anharmonic_linewidth_percent_of_frequency": 2.7, "cubic_forces_at_classical_thermal_displacements_percent_of_harmonic": 23, "four_phonon_percent_of_heat_carrying_phonons_scattering": 6, "tunnelling_percent_of_conductivity": 5}, "ground_state": {"method": "r²SCAN", "program": "dft", "energy_above_hull_meV_per_atom": 0, "magnetic_order": "antiferromagnetic"}, "notes_on_the_results": {"notes": ["The conductivity would be 6% higher without four-phonon scattering, and unchanged in the relaxation-time approximation.", "Our own correction for the longest sound waves, which phono3py's mesh samples poorly, gives 14% of the conductivity.", "The grains' walls are taken to scatter every phonon. The conductivity in grains includes 0.15 W/(m K) of tunnelling, which was calculated again with the walls' scattering added to the modes' widths. The values by axis within one grain include tunnelling.", "Tunnelling isn't calculated again for the mean values without four-phonon scattering and with one isotope of each element, but is held at 0.15 W/(m K).", "By the fitted force constants, the lowest optical mode at Γ is 82 cm⁻¹, with 74% of its kinetic energy on Se (56% on Se4 and 10% on Se2) and 16% on Co; and the lowest mode of the waves that double the cell, at q = (0, 0, 3/2), is 45 cm⁻¹, moving the atoms mostly perpendicular to c, with 71% of its kinetic energy on Se (28% on Se4 and 23% on Se3) and 21% on V. A mode can be low because its atoms are heavy, so these shares needn't show which atom is held most loosely.", "A separate calculation of its harmonic spectrum, by frozen waves, found no imaginary mode at its own wavevectors."]}, "run_times": {"this_property": ["Drawing of randomly displaced supercells: 2 s on 4 vCPUs (AMD EPYC).", "r²SCAN single point, 58 runs (spin-polarised): from 54 s (78 atoms, 6 k-points) to 4.1 min (130 atoms, 2×2×2 k-mesh) on 16 vCPUs, summing to 2.0 h.", "PBEsol+U single point, 4 runs (26 atoms, spin-polarised): from 27 s (25 k-points) to 91 s (128 k-points) on 4 vCPUs (Intel Xeon 6975P-C), summing to 4.0 min.", "PBEsol+U search for the lowest filling of the orbitals (26 atoms, 4 k-points, spin-polarised, light settings): 30 s on 4 vCPUs (Intel Xeon 6975P-C).", "PBEsol+U relaxation (26 atoms, 32 k-points, spin-polarised, 6 steps): 2.2 min on 4 vCPUs (Intel Xeon 6975P-C).", "PBEsol+U single point with band energies, 2 runs (26 atoms, 108 k-points, spin-polarised): 4.0 min (bands at 22 k-points) and 4.2 min (bands at 36 k-points) on 4 vCPUs (Intel Xeon).", "PBEsol+U DFPT permittivity and Born charges with their ground state (26 atoms, 108 k-points, 144-point k-mesh for the field's response in a reduced basis, spin-polarised): 17 min on 32 vCPUs (AMD EPYC).", "phono3py and FourPhonon, phonon Boltzmann transport with three-phonon scattering and randomly sampled four-phonon processes, after a fit of force constants to given forces (13 atoms, 729 three-phonon q-points): 4.5 min on 16 vCPUs (AMD EPYC).", "Together these used 44 vCPU-hours."]}}